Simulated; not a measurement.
{"series": "insertion in a surface bond, as the face changes (reaction: SnCl₂(g) + H* → SnHCl₂*; crystal: Si; cover of the other sites: H; at a surface Si atom)", "what_changes": "the face", "about": "These values are gathered from the members' own records, and the series may have further members that aren't given here. A pair of members is compared in the methods that have both. The methods disagree on it if two put it in opposite orders, each by more than any stated margin, and it's otherwise too close to tell if one is within that margin. Signs are counted likewise. A percentage is null where the mean size is within the margin. Agreement between methods doesn't show that they're right.", "quantities": [{"quantity": "the barrier from the lowest earlier minimum on the surface to the saddle, in eV", "methods_and_checks": ["Plane-wave PAW DFT on slabs in VASP 6.6.1, with no zero-point terms. A learned potential proposed the structures, r²SCAN+rVV10 converged them, and any other method is a single point on those. This sort of step hasn't been checked against measurements. Where 17 of our saddles' energies from the gas were set against experiments, mostly for small molecules on silicon and metals, r²SCAN+rVV10 was off by 0.38 eV on average (70% of their mean size), and too low in 16. On the same structures the error was 0.30 eV (55%) in rev-vdW-DF2, 0.28 eV (51%) in RPBE. These checks, and any counts of repeated searches, are from calculations in our DFT code, another code. On our DFT code's structures for 81 cases, VASP's barriers and energies differed from that code's by a mean 0.016 eV in r²SCAN+rVV10 (1.4% of their mean size), by 0.009 eV or less in HSE06-D3(BJ) and RPBE (under 1%), and by 0.031 eV in rev-vdW-DF2 (3%). In the 38 quickest of 64 cases that were repeated whole, r²SCAN+rVV10's values differed by a median 0.013 eV (1%). But three of those searches ended with another path or site, and had values up to fourfold, or 1.5 eV, apart. RPBE has no dispersion term, so can put a state that dispersion binds, as it does a large adsorbed molecule, far too high. The methods' agreement is therefore also counted without it. A value “on a cluster” is a hybrid's on the slab, corrected to the named method on a cluster that is cut from it, and so isn't independent of that hybrid's."], "members": [{"member": "(001)-2×1", "r²SCAN+rVV10": 1.49, "CCSD(T) on a cluster": 1.6, "HSE06-D3(BJ)": 1.51, "rev-vdW-DF2": 1.49, "RPBE": 1.38, "ωB97M-V on a cluster": 1.64}, {"member": "(110)", "r²SCAN+rVV10": 1.65, "CCSD(T) on a cluster": 1.76, "HSE06-D3(BJ)": 1.68, "rev-vdW-DF2": 1.68, "RPBE": 1.86, "ωB97M-V on a cluster": 1.78}, {"member": "(111)", "r²SCAN+rVV10": 1.43, "CCSD(T) on a cluster": 1.55, "HSE06-D3(BJ)": 1.47, "rev-vdW-DF2": 1.46, "RPBE": 1.65, "ωB97M-V on a cluster": 1.57}], "agreement": {"margin": 0.03, "all methods but CCSD(T) on a cluster and RPBE and ωB97M-V on a cluster": {"on_each_member's_sign": {"agree": 3, "disagree": 0}, "on_each_pair's_order": {"agree": 2, "disagree": 0, "too_close_to_tell": 1}}, "all methods": {"on_each_member's_sign": {"agree": 3, "disagree": 0}, "on_each_pair's_order": {"agree": 2, "disagree": 1}}, "HSE06-D3(BJ) against r²SCAN+rVV10": {"on_each_member's_sign": {"agree": 3, "disagree": 0}, "on_each_pair's_order": {"agree": 3, "disagree": 0}, "mean_difference": 0.03, "mean_absolute_difference_as_percent_of_the_mean_size": 2.0, "mean_absolute_difference_in_changes_between_members_as_percent_of_their_mean_size": 9.1}, "rev-vdW-DF2 against r²SCAN+rVV10": {"on_each_member's_sign": {"agree": 3, "disagree": 0}, "on_each_pair's_order": {"agree": 2, "disagree": 0, "too_close_to_tell": 1}, "mean_difference": 0.02, "mean_absolute_difference_as_percent_of_the_mean_size": 1.3, "mean_absolute_difference_in_changes_between_members_as_percent_of_their_mean_size": 13.6}, "CCSD(T) on a cluster against r²SCAN+rVV10": {"on_each_member's_sign": {"agree": 3, "disagree": 0}, "on_each_pair's_order": {"agree": 3, "disagree": 0}, "mean_difference": 0.113, "mean_absolute_difference_as_percent_of_the_mean_size": 7.4, "mean_absolute_difference_in_changes_between_members_as_percent_of_their_mean_size": 4.5}, "RPBE against r²SCAN+rVV10": {"on_each_member's_sign": {"agree": 3, "disagree": 0}, "on_each_pair's_order": {"agree": 2, "disagree": 1}, "mean_difference": 0.107, "mean_absolute_difference_as_percent_of_the_mean_size": 11.8, "mean_absolute_difference_in_changes_between_members_as_percent_of_their_mean_size": 150.0}, "ωB97M-V on a cluster against r²SCAN+rVV10": {"on_each_member's_sign": {"agree": 3, "disagree": 0}, "on_each_pair's_order": {"agree": 3, "disagree": 0}, "mean_difference": 0.14, "mean_absolute_difference_as_percent_of_the_mean_size": 9.2, "mean_absolute_difference_in_changes_between_members_as_percent_of_their_mean_size": 9.1}}}, {"quantity": "the largest rise on the whole way from the reactants to the products, any desorption included, in eV", "methods_and_checks": ["Plane-wave PAW DFT on slabs in VASP 6.6.1, with no zero-point terms. A learned potential proposed the structures, r²SCAN+rVV10 converged them, and any other method is a single point on those. This sort of step hasn't been checked against measurements. Where 17 of our saddles' energies from the gas were set against experiments, mostly for small molecules on silicon and metals, r²SCAN+rVV10 was off by 0.38 eV on average (70% of their mean size), and too low in 16. On the same structures the error was 0.30 eV (55%) in rev-vdW-DF2, 0.28 eV (51%) in RPBE. These checks, and any counts of repeated searches, are from calculations in our DFT code, another code. On our DFT code's structures for 81 cases, VASP's barriers and energies differed from that code's by a mean 0.016 eV in r²SCAN+rVV10 (1.4% of their mean size), by 0.009 eV or less in HSE06-D3(BJ) and RPBE (under 1%), and by 0.031 eV in rev-vdW-DF2 (3%). In the 38 quickest of 64 cases that were repeated whole, r²SCAN+rVV10's values differed by a median 0.013 eV (1%). But three of those searches ended with another path or site, and had values up to fourfold, or 1.5 eV, apart. RPBE has no dispersion term, so can put a state that dispersion binds, as it does a large adsorbed molecule, far too high. The methods' agreement is therefore also counted without it. A value “on a cluster” is a hybrid's on the slab, corrected to the named method on a cluster that is cut from it, and so isn't independent of that hybrid's."], "members": [{"member": "(001)-2×1", "r²SCAN+rVV10": 1.49, "CCSD(T) on a cluster": 1.6, "HSE06-D3(BJ)": 1.51, "rev-vdW-DF2": 1.49, "RPBE": 1.7, "ωB97M-V on a cluster": 1.64}, {"member": "(110)", "r²SCAN+rVV10": 1.65, "CCSD(T) on a cluster": 1.76, "HSE06-D3(BJ)": 1.68, "rev-vdW-DF2": 1.68, "RPBE": 1.94, "ωB97M-V on a cluster": 1.78}, {"member": "(111)", "r²SCAN+rVV10": 1.43, "CCSD(T) on a cluster": 1.55, "HSE06-D3(BJ)": 1.47, "rev-vdW-DF2": 1.46, "RPBE": 1.71, "ωB97M-V on a cluster": 1.57}], "agreement": {"margin": 0.03, "all methods but CCSD(T) on a cluster and RPBE and ωB97M-V on a cluster": {"on_each_member's_sign": {"agree": 3, "disagree": 0}, "on_each_pair's_order": {"agree": 2, "disagree": 0, "too_close_to_tell": 1}}, "all methods": {"on_each_member's_sign": {"agree": 3, "disagree": 0}, "on_each_pair's_order": {"agree": 2, "disagree": 0, "too_close_to_tell": 1}}, "HSE06-D3(BJ) against r²SCAN+rVV10": {"on_each_member's_sign": {"agree": 3, "disagree": 0}, "on_each_pair's_order": {"agree": 3, "disagree": 0}, "mean_difference": 0.03, "mean_absolute_difference_as_percent_of_the_mean_size": 2.0, "mean_absolute_difference_in_changes_between_members_as_percent_of_their_mean_size": 9.1}, "rev-vdW-DF2 against r²SCAN+rVV10": {"on_each_member's_sign": {"agree": 3, "disagree": 0}, "on_each_pair's_order": {"agree": 2, "disagree": 0, "too_close_to_tell": 1}, "mean_difference": 0.02, "mean_absolute_difference_as_percent_of_the_mean_size": 1.3, "mean_absolute_difference_in_changes_between_members_as_percent_of_their_mean_size": 13.6}, "CCSD(T) on a cluster against r²SCAN+rVV10": {"on_each_member's_sign": {"agree": 3, "disagree": 0}, "on_each_pair's_order": {"agree": 3, "disagree": 0}, "mean_difference": 0.113, "mean_absolute_difference_as_percent_of_the_mean_size": 7.4, "mean_absolute_difference_in_changes_between_members_as_percent_of_their_mean_size": 4.5}, "RPBE against r²SCAN+rVV10": {"on_each_member's_sign": {"agree": 3, "disagree": 0}, "on_each_pair's_order": {"agree": 2, "disagree": 0, "too_close_to_tell": 1}, "mean_difference": 0.26, "mean_absolute_difference_as_percent_of_the_mean_size": 17.1, "mean_absolute_difference_in_changes_between_members_as_percent_of_their_mean_size": 36.4}, "ωB97M-V on a cluster against r²SCAN+rVV10": {"on_each_member's_sign": {"agree": 3, "disagree": 0}, "on_each_pair's_order": {"agree": 3, "disagree": 0}, "mean_difference": 0.14, "mean_absolute_difference_as_percent_of_the_mean_size": 9.2, "mean_absolute_difference_in_changes_between_members_as_percent_of_their_mean_size": 9.1}}}, {"quantity": "the saddle's energy from the gas, in eV", "methods_and_checks": ["Plane-wave PAW DFT on slabs in VASP 6.6.1, with no zero-point terms. A learned potential proposed the structures, r²SCAN+rVV10 converged them, and any other method is a single point on those. This sort of step hasn't been checked against measurements. Where 17 of our saddles' energies from the gas were set against experiments, mostly for small molecules on silicon and metals, r²SCAN+rVV10 was off by 0.38 eV on average (70% of their mean size), and too low in 16. On the same structures the error was 0.30 eV (55%) in rev-vdW-DF2, 0.28 eV (51%) in RPBE. These checks, and any counts of repeated searches, are from calculations in our DFT code, another code. On our DFT code's structures for 81 cases, VASP's barriers and energies differed from that code's by a mean 0.016 eV in r²SCAN+rVV10 (1.4% of their mean size), by 0.009 eV or less in HSE06-D3(BJ) and RPBE (under 1%), and by 0.031 eV in rev-vdW-DF2 (3%). In the 38 quickest of 64 cases that were repeated whole, r²SCAN+rVV10's values differed by a median 0.013 eV (1%). But three of those searches ended with another path or site, and had values up to fourfold, or 1.5 eV, apart. RPBE has no dispersion term, so can put a state that dispersion binds, as it does a large adsorbed molecule, far too high. The methods' agreement is therefore also counted without it. A value “on a cluster” is a hybrid's on the slab, corrected to the named method on a cluster that is cut from it, and so isn't independent of that hybrid's."], "members": [{"member": "(001)-2×1", "r²SCAN+rVV10": 0.86, "CCSD(T) on a cluster": 0.92, "HSE06-D3(BJ)": 0.72, "rev-vdW-DF2": 0.89, "RPBE": 1.7, "ωB97M-V on a cluster": 0.94}, {"member": "(110)", "r²SCAN+rVV10": 1.07, "CCSD(T) on a cluster": 1.13, "HSE06-D3(BJ)": 0.94, "rev-vdW-DF2": 1.11, "RPBE": 1.94, "ωB97M-V on a cluster": 1.13}, {"member": "(111)", "r²SCAN+rVV10": 0.96, "CCSD(T) on a cluster": 1.01, "HSE06-D3(BJ)": 0.81, "rev-vdW-DF2": 0.99, "RPBE": 1.71, "ωB97M-V on a cluster": 1.03}], "agreement": {"margin": 0.03, "all methods but CCSD(T) on a cluster and RPBE and ωB97M-V on a cluster": {"on_each_member's_sign": {"agree": 3, "disagree": 0}, "on_each_pair's_order": {"agree": 3, "disagree": 0}}, "all methods": {"on_each_member's_sign": {"agree": 3, "disagree": 0}, "on_each_pair's_order": {"agree": 2, "disagree": 0, "too_close_to_tell": 1}}, "HSE06-D3(BJ) against r²SCAN+rVV10": {"on_each_member's_sign": {"agree": 3, "disagree": 0}, "on_each_pair's_order": {"agree": 3, "disagree": 0}, "mean_difference": -0.14, "mean_absolute_difference_as_percent_of_the_mean_size": 14.5, "mean_absolute_difference_in_changes_between_members_as_percent_of_their_mean_size": 9.5}, "rev-vdW-DF2 against r²SCAN+rVV10": {"on_each_member's_sign": {"agree": 3, "disagree": 0}, "on_each_pair's_order": {"agree": 3, "disagree": 0}, "mean_difference": 0.0333, "mean_absolute_difference_as_percent_of_the_mean_size": 3.5, "mean_absolute_difference_in_changes_between_members_as_percent_of_their_mean_size": 4.8}, "CCSD(T) on a cluster against r²SCAN+rVV10": {"on_each_member's_sign": {"agree": 3, "disagree": 0}, "on_each_pair's_order": {"agree": 3, "disagree": 0}, "mean_difference": 0.0567, "mean_absolute_difference_as_percent_of_the_mean_size": 5.9, "mean_absolute_difference_in_changes_between_members_as_percent_of_their_mean_size": 4.8}, "RPBE against r²SCAN+rVV10": {"on_each_member's_sign": {"agree": 3, "disagree": 0}, "on_each_pair's_order": {"agree": 2, "disagree": 0, "too_close_to_tell": 1}, "mean_difference": 0.82, "mean_absolute_difference_as_percent_of_the_mean_size": 85.1, "mean_absolute_difference_in_changes_between_members_as_percent_of_their_mean_size": 57.1}, "ωB97M-V on a cluster against r²SCAN+rVV10": {"on_each_member's_sign": {"agree": 3, "disagree": 0}, "on_each_pair's_order": {"agree": 3, "disagree": 0}, "mean_difference": 0.07, "mean_absolute_difference_as_percent_of_the_mean_size": 7.3, "mean_absolute_difference_in_changes_between_members_as_percent_of_their_mean_size": 9.5}}}, {"quantity": "the adsorption energy, in eV", "methods_and_checks": ["Plane-wave PAW DFT on slabs in VASP 6.6.1, with no zero-point terms. A learned potential proposed the structures, r²SCAN+rVV10 converged them, and any other method is a single point on those. This sort of step hasn't been checked against measurements. Where 17 of our saddles' energies from the gas were set against experiments, mostly for small molecules on silicon and metals, r²SCAN+rVV10 was off by 0.38 eV on average (70% of their mean size), and too low in 16. On the same structures the error was 0.30 eV (55%) in rev-vdW-DF2, 0.28 eV (51%) in RPBE. These checks, and any counts of repeated searches, are from calculations in our DFT code, another code. On our DFT code's structures for 81 cases, VASP's barriers and energies differed from that code's by a mean 0.016 eV in r²SCAN+rVV10 (1.4% of their mean size), by 0.009 eV or less in HSE06-D3(BJ) and RPBE (under 1%), and by 0.031 eV in rev-vdW-DF2 (3%). In the 38 quickest of 64 cases that were repeated whole, r²SCAN+rVV10's values differed by a median 0.013 eV (1%). But three of those searches ended with another path or site, and had values up to fourfold, or 1.5 eV, apart. RPBE has no dispersion term, so can put a state that dispersion binds, as it does a large adsorbed molecule, far too high. The methods' agreement is therefore also counted without it. A value “on a cluster” is a hybrid's on the slab, corrected to the named method on a cluster that is cut from it, and so isn't independent of that hybrid's."], "members": [{"member": "(001)-2×1", "r²SCAN+rVV10": -0.63, "CCSD(T) on a cluster": -0.68, "HSE06-D3(BJ)": -0.79, "rev-vdW-DF2": -0.6, "RPBE": 0.32, "ωB97M-V on a cluster": -0.69}, {"member": "(110)", "r²SCAN+rVV10": -0.58, "CCSD(T) on a cluster": -0.63, "HSE06-D3(BJ)": -0.74, "rev-vdW-DF2": -0.57, "RPBE": 0.08, "ωB97M-V on a cluster": -0.65}, {"member": "(111)", "r²SCAN+rVV10": -0.47, "CCSD(T) on a cluster": -0.54, "HSE06-D3(BJ)": -0.66, "rev-vdW-DF2": -0.47, "RPBE": 0.06, "ωB97M-V on a cluster": -0.54}], "agreement": {"margin": 0.03, "all methods but CCSD(T) on a cluster and RPBE and ωB97M-V on a cluster": {"on_each_member's_sign": {"agree": 3, "disagree": 0}, "on_each_pair's_order": {"agree": 2, "disagree": 0, "too_close_to_tell": 1}}, "all methods": {"on_each_member's_sign": {"agree": 0, "disagree": 3}, "on_each_pair's_order": {"agree": 0, "disagree": 2, "too_close_to_tell": 1}}, "HSE06-D3(BJ) against r²SCAN+rVV10": {"on_each_member's_sign": {"agree": 3, "disagree": 0}, "on_each_pair's_order": {"agree": 3, "disagree": 0}, "mean_difference": -0.17, "mean_absolute_difference_as_percent_of_the_mean_size": 30.4, "mean_absolute_difference_in_changes_between_members_as_percent_of_their_mean_size": 18.8}, "rev-vdW-DF2 against r²SCAN+rVV10": {"on_each_member's_sign": {"agree": 3, "disagree": 0}, "on_each_pair's_order": {"agree": 2, "disagree": 0, "too_close_to_tell": 1}, "mean_difference": 0.0133, "mean_absolute_difference_as_percent_of_the_mean_size": 2.4, "mean_absolute_difference_in_changes_between_members_as_percent_of_their_mean_size": 18.8}, "CCSD(T) on a cluster against r²SCAN+rVV10": {"on_each_member's_sign": {"agree": 3, "disagree": 0}, "on_each_pair's_order": {"agree": 3, "disagree": 0}, "mean_difference": -0.0567, "mean_absolute_difference_as_percent_of_the_mean_size": 10.1, "mean_absolute_difference_in_changes_between_members_as_percent_of_their_mean_size": 12.5}, "RPBE against r²SCAN+rVV10": {"on_each_member's_sign": {"agree": 0, "disagree": 3}, "on_each_pair's_order": {"agree": 0, "disagree": 2, "too_close_to_tell": 1}, "mean_difference": 0.713, "mean_absolute_difference_as_percent_of_the_mean_size": 127.4, "mean_absolute_difference_in_changes_between_members_as_percent_of_their_mean_size": 262.5}, "ωB97M-V on a cluster against r²SCAN+rVV10": {"on_each_member's_sign": {"agree": 3, "disagree": 0}, "on_each_pair's_order": {"agree": 3, "disagree": 0}, "mean_difference": -0.0667, "mean_absolute_difference_as_percent_of_the_mean_size": 11.9, "mean_absolute_difference_in_changes_between_members_as_percent_of_their_mean_size": 6.3}}}, {"quantity": "the reaction energy, in eV", "methods_and_checks": ["Plane-wave PAW DFT on slabs in VASP 6.6.1, with no zero-point terms. A learned potential proposed the structures, r²SCAN+rVV10 converged them, and any other method is a single point on those. This sort of step hasn't been checked against measurements. Where 17 of our saddles' energies from the gas were set against experiments, mostly for small molecules on silicon and metals, r²SCAN+rVV10 was off by 0.38 eV on average (70% of their mean size), and too low in 16. On the same structures the error was 0.30 eV (55%) in rev-vdW-DF2, 0.28 eV (51%) in RPBE. These checks, and any counts of repeated searches, are from calculations in our DFT code, another code. On our DFT code's structures for 81 cases, VASP's barriers and energies differed from that code's by a mean 0.016 eV in r²SCAN+rVV10 (1.4% of their mean size), by 0.009 eV or less in HSE06-D3(BJ) and RPBE (under 1%), and by 0.031 eV in rev-vdW-DF2 (3%). In the 38 quickest of 64 cases that were repeated whole, r²SCAN+rVV10's values differed by a median 0.013 eV (1%). But three of those searches ended with another path or site, and had values up to fourfold, or 1.5 eV, apart. RPBE has no dispersion term, so can put a state that dispersion binds, as it does a large adsorbed molecule, far too high. The methods' agreement is therefore also counted without it. A value “on a cluster” is a hybrid's on the slab, corrected to the named method on a cluster that is cut from it, and so isn't independent of that hybrid's."], "members": [{"member": "(001)-2×1", "note": "In RPBE another of its products lies lower.", "r²SCAN+rVV10": -0.6, "HSE06-D3(BJ)": -0.81, "rev-vdW-DF2": -0.4, "RPBE": 0.43}, {"member": "(110)", "r²SCAN+rVV10": -0.47, "CCSD(T) on a cluster": -0.49, "HSE06-D3(BJ)": -0.66, "rev-vdW-DF2": -0.26, "RPBE": 0.45, "ωB97M-V on a cluster": -0.53}, {"member": "(111)", "r²SCAN+rVV10": -0.47, "CCSD(T) on a cluster": -0.53, "HSE06-D3(BJ)": -0.7, "rev-vdW-DF2": -0.28, "RPBE": 0.39, "ωB97M-V on a cluster": -0.55}], "agreement": {"margin": 0.03, "all methods but RPBE and CCSD(T) on a cluster and ωB97M-V on a cluster": {"on_each_member's_sign": {"agree": 3, "disagree": 0}, "on_each_pair's_order": {"agree": 2, "disagree": 0, "too_close_to_tell": 1}}, "all methods": {"on_each_member's_sign": {"agree": 0, "disagree": 3}, "on_each_pair's_order": {"agree": 0, "disagree": 1, "too_close_to_tell": 2}}, "HSE06-D3(BJ) against r²SCAN+rVV10": {"on_each_member's_sign": {"agree": 3, "disagree": 0}, "on_each_pair's_order": {"agree": 2, "disagree": 0, "too_close_to_tell": 1}, "mean_difference": -0.21, "mean_absolute_difference_as_percent_of_the_mean_size": 40.9, "mean_absolute_difference_in_changes_between_members_as_percent_of_their_mean_size": 30.8}, "rev-vdW-DF2 against r²SCAN+rVV10": {"on_each_member's_sign": {"agree": 3, "disagree": 0}, "on_each_pair's_order": {"agree": 2, "disagree": 0, "too_close_to_tell": 1}, "mean_difference": 0.2, "mean_absolute_difference_as_percent_of_the_mean_size": 39.0, "mean_absolute_difference_in_changes_between_members_as_percent_of_their_mean_size": 15.4}, "RPBE against r²SCAN+rVV10": {"on_each_member's_sign": {"agree": 0, "disagree": 3}, "on_each_pair's_order": {"agree": 0, "disagree": 1, "too_close_to_tell": 2}, "mean_difference": 0.937, "mean_absolute_difference_as_percent_of_the_mean_size": 182.5, "mean_absolute_difference_in_changes_between_members_as_percent_of_their_mean_size": 130.8}, "CCSD(T) on a cluster against r²SCAN+rVV10": {"on_each_member's_sign": {"agree": 2, "disagree": 0}, "on_each_pair's_order": {"agree": 0, "disagree": 0, "too_close_to_tell": 1}, "mean_difference": -0.04, "mean_absolute_difference_as_percent_of_the_mean_size": 8.5, "mean_absolute_difference_in_changes_between_members_as_percent_of_their_mean_size": null}, "ωB97M-V on a cluster against r²SCAN+rVV10": {"on_each_member's_sign": {"agree": 2, "disagree": 0}, "on_each_pair's_order": {"agree": 0, "disagree": 0, "too_close_to_tell": 1}, "mean_difference": -0.07, "mean_absolute_difference_as_percent_of_the_mean_size": 14.9, "mean_absolute_difference_in_changes_between_members_as_percent_of_their_mean_size": null}}}]}